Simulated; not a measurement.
{"formula": "InSiS3", "space_group": "C2/m", "property": "point defect", "of": {"defect": "Br on S's site", "site": ["S", "4i", 0.4303, 0, 0.7359]}, "method": {"name": "HSE06 supercell at one k-point, with the atoms held where r²SCAN+rVV10 left them after a search in PBEsol, and corrected for its size", "program": "VASP 6.6.1, with our DFT code for the band gap and the permittivities, and pydefect 0.10.1 for the correction"}, "notes": ["Only the nearest neighbours are listed, so longer bonds may be left out.", "The remaining notes are on the crystal's structure and ground state.", "The gap in r²SCAN+rVV10 is typically 20 to 30% too narrow, by our tests."], "caution": "Some of these results are doubtful; see the notes after them.", "structure": {"cell": {"a": 11.987, "b": 3.532, "c": 10.344, "beta": 91.49}, "sites": [["In", "4i", 0.0937, 0, 0.082], ["Si", "4i", 0.3942, 0, 0.2956], ["S", "4i", 0.1464, 0, 0.5897], ["S", "4i", 0.3091, 0, 0.1141], ["S", "4i", 0.4303, 0, 0.7359]], "relaxed_in": "r²SCAN+rVV10", "starting_structure": "a calculated one from the Alexandria database"}, "values": {"host_band_gap_eV": 2.29, "stable_charges": null, "transition_levels": [{"charges": "+1/-1", "above_valence_band_eV": null, "below_conduction_band_eV": null}]}, "ground_state": {"method": "r²SCAN+rVV10", "program": "our DFT code", "energy_above_hull_meV_per_atom": 61, "magnetic_order": "none"}, "notes_on_the_results": {"notes": ["Charges from +1 to −1 were calculated, in a supercell of 50 atoms whose images lie 10.3 Å apart. There, at one mean-value k-point, away from Γ, VASP relaxed twelve defect structures with PBEsol, and then, with r²SCAN+rVV10, the best at each charge that the defect held. A relaxation stops, often at its first step in the second functional, once it is predicted to gain under 4 meV more in the first or 8 meV in the second, and that gain is counted. One that runs out of steps may have up to 50 meV left. The size correction (after Kumagai and Oba) uses a static permittivity of 7.3 to 14.6 by axis. Of three sites it is on the one that is lowest at a charge of +1, by 0.05 and 0.19 eV in PBEsol. Its other charges were started only there, and on another site its levels may differ.", "VASP then ran HSE06 on two of the defect's structures and on the perfect cell, with the atoms held. Those are the states that were stable in r²SCAN or might become so, and the hybrid hasn't tested any other charge. The valence-band top is the perfect cell's highest level, moved by r²SCAN's step from its k-point to the true top, and the gap of 2.3 eV is HSE06's by our DFT code.", "As the Fermi level rises through the gap, the defect's charge seems to go from +1 to −1. (+1/−1) isn't settled: at a charge of 0, the search for a trapped electron found only one that has at most a quarter of its orbital on any one atom, and whose depth this method can't give. Whatever that state's energy, the charges +1 and −1 cross 1.66 eV above the valence-band top and 0.63 eV below the conduction-band bottom, so the donor level is at least that deep. The charge of −1 may not be stable at all, since the state at a charge of 0 may lie lower.", "Counting from the valence-band top, the study from r²SCAN+rVV10's energies, in the same gap, has (+1/−1) unsettled at 1.61 eV.", "At a charge of +1, it has 1 Si at 2.32 Å, where S had 1 Si at 2.14 Å and 2 In at 2.60 Å (of which 2 In are now 3.02 Å away). At a charge of −1, it has 1 Si at 2.27 Å, where S had 1 Si at 2.14 Å and 2 In at 2.60 Å (of which 2 In are now 3.20 to 3.23 Å away), and lies 0.9 Å off the site.", "The remaining notes are on the crystal's structure and ground state.", "The crystal lies 61 meV per atom above another structure of this formula, one built by analogy with a form of InSiTe₃, in space group P-31m."], "on_the_method": {"known_error": "Twenty donors' levels were 0.13 eV from measured ones on average, but the eight deeper than 0.1 eV were 0.3 off and the worst 1.2."}}, "run_times": {"this_property": ["Our DFT code, r²SCAN single point, 2 runs (10 atoms): 8 s (60 k-points) and 14 s (192 k-points) on 4 vCPUs (AMD EPYC).", "Our DFT code, r²SCAN single point with band energies (10 atoms, 60 k-points, bands at 105 k-points): 8 s on 16 vCPUs (AMD EPYC).", "Our DFT code, r²SCAN single point with band energies, 2 runs (10 atoms, 60 k-points): 9 s (bands at 44 k-points) and 11 s (bands at 33 k-points) on 4 vCPUs (AMD EPYC).", "Our DFT code, HSE06 single point with band energies (10 atoms, 60 k-points, bands at 6 k-points): 86 s on 16 vCPUs (AMD EPYC).", "Our DFT code, r²SCAN single point with band energies (10 atoms, 96 k-points, bands at 4 k-points): 14 s on 4 vCPUs (Intel Xeon).", "Our DFT code, r²SCAN DFPT Γ-point phonons, permittivity and Born charges with their ground state (10 atoms, 80 k-points, further k-points of its own for the field's response): 22 s on 16 vCPUs (AMD EPYC).", "pydefect, finite-size charge corrections, 28 runs: 2 to 3 s each on 4 vCPUs, summing to 65 s.", "Its runs, timed or not, include those on the perfect crystal, and the semilocal search for the defect's structures."]}}